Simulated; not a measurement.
{"material": "amorphous In₆₃Sn₂₀Ga₁₇ oxide", "family": "amorphous oxide semiconductors", "design": {"base": "In", "second": "Sn", "second_percent": 20, "third": "Ga", "third_percent": 17, "fourth": null, "fourth_percent": 0}, "nominal_atomic_percent": {"Ga": 6.54, "In": 24.23, "O": 61.54, "Sn": 7.69}, "method": "One cell of this glass, which learned potentials quenched from the melt and DFT then relaxed. One cell's values scatter about the glass's. Springs kept the hot anions from pairing. So fast a quench leaves more disorder than a real glass has, and the composition may really crystallise or unmix. VASP then calculated the cells in r²SCAN+rVV10 at one k-point, without spin. A cell counts as relaxed if no force is over 0.15 eV/Å. A learned potential proposes how the ions follow a strain or a field, and directions in which it slides are pinned. That can leave one cell's modulus a fifth too high. The moduli are Voigt's averages, an upper bound. Neighbours are counted within 1.32 times the cation's usual distance to its three nearest anions, and their means are over the cations. The mean bond length averages each kind of bond's median. The formation energy is from the elements' crystals and molecules, whose runs had their own cutoff and k-meshes, with no correction. The electrons' responses are plain r²SCAN's. The spectrum is of independent electrons on a finer mesh, with the empty bands raised by HSE06's shift. Tauc's line is fitted where α is 30,000 to 200,000 per cm, and no gap is given where it ends well below the cells' lowest transitions. The index is at 633 nm, from ε∞ in a finite field, with that spectrum's dispersion.", "check_against_measurements": {"summary": "Against measurements on dense films and bulk glasses of oxides and oxynitrides, this method's mean error, and its root-mean-square error in a change, were: density 1% low and 5% (45 cases); Young's modulus 18% low and 21% (29 cases); index 1% high and 3% (34 cases); dielectric constant κ 3% low and 37% (76 cases); Tauc gap 13% low and 23% (31 cases, and 1 with no value). Over amorphous materials of all sorts, they were 1% high and 2% for 50 bond lengths, and 1% high and 13% for 53 coordination numbers. No formation energy or thermal conductivity was compared.", "properties": {"density": {"bar": "met", "least_change_taken_as_resolved": "12%"}, "Young's modulus": {"bar": "missed, with an error in a change of 21% (23% among films), against a bar of 11% and 64% for predicting no change", "least_change_taken_as_resolved": "26%"}, "refractive index": {"bar": "missed, with an error in a change of 4.1% among films, against a bar of 3.5% and 19% for predicting no change", "least_change_taken_as_resolved": "7%"}, "dielectric constant κ": {"bar": "missed, with an error in a change of 37% (45% among films), against a bar of 15% and 90% for predicting no change", "least_change_taken_as_resolved": "57%"}, "mean bond length": {"bar": "missed, with an error in a change of 2.7% among films, against a bar of 2% and 22% for predicting no change", "least_change_taken_as_resolved": "4%"}, "mean coordination number": {"bar": "missed, with an error in a change of 13% (15% among films), against a bar of 10% and 69% for predicting no change", "least_change_taken_as_resolved": "17%"}}}, "atoms_in_the_cell": {"Ga": 7, "In": 25, "O": 64, "Sn": 8}, "density_g_per_cm3": 6.723, "youngs_modulus_gpa": 107.901, "mean_coordination": 5.525, "mean_bond_length_angstrom": 2.109, "formation_energy_ev_per_atom": -1.807, "bulk_modulus_gpa": 98.104, "shear_modulus_gpa": 40.974, "failures": [], "structure_from_the_learned_potential": {"cubic_cell_side_angstrom": 11.029, "positions_angstrom": {"Ga": [[8.795, 9.021, 0.02], [7.602, 0.978, 4.259], [0.399, 6.26, 5.857], [4.663, 1.304, 10.714], [10.616, 0.469, 5.843], [6.277, 10.336, 1.495], [6.657, 10.423, 9.438]], "In": [[10.843, 0.054, 0.866], [7.76, 3.946, 9.261], [7.109, 7.348, 2.319], [3.525, 9.431, 10.888], [4.301, 1.593, 2.723], [7.252, 9.521, 6.583], [6.079, 7.355, 9.902], [9.38, 6.855, 8.413], [9.362, 0.952, 8.916], [4.915, 9.798, 4.364], [4.109, 9.676, 7.792], [1.093, 9.204, 7.299], [1.654, 0.841, 8.627], [0.495, 7.939, 1.272], [10.517, 5.11, 0.318], [10.834, 2.487, 2.964], [9.635, 8.834, 4.126], [0.316, 3.939, 8.316], [2.602, 6.02, 9.972], [9.234, 3.479, 5.955], [6.531, 3.929, 4.079], [3.927, 7.423, 2.297], [9.379, 5.649, 3.379], [1.67, 10.087, 3.789], [5.877, 1.473, 7.161]], "O": [[8.613, 2.327, 10.27], [3.293, 5.559, 1.459], [0.024, 9.569, 2.634], [6.417, 1.072, 0.631], [3.353, 0.268, 4.124], [1.085, 2.308, 7.128], [3.942, 7.64, 9.863], [1.325, 1.216, 1.745], [0.156, 7.413, 7.422], [2.455, 8.646, 1.489], [2.074, 5.661, 5.161], [6.528, 2.13, 5.322], [9.343, 2.852, 7.903], [1.049, 3.994, 10.351], [4.361, 4.83, 9.975], [2.462, 10.95, 6.787], [6.831, 3.892, 0.244], [10.407, 5.083, 6.818], [2.394, 9.912, 9.15], [5.598, 7.831, 5.671], [2.342, 4.914, 8.144], [2.997, 1.906, 9.814], [7.921, 9.239, 1.633], [8.193, 7.408, 4.045], [0.249, 1.216, 10.147], [9.639, 5.069, 9.451], [1.409, 3.827, 2.167], [8.055, 10.21, 4.771], [9.467, 1.07, 1.971], [9.645, 3.734, 1.563], [8.255, 7.686, 6.825], [8.25, 7.614, 10.062], [10.617, 9.275, 10.953], [7.627, 2.45, 3.07], [7.573, 4.818, 5.673], [5.716, 6.592, 0.876], [9.249, 1.493, 5.213], [10.313, 4.026, 4.277], [4.785, 5.527, 6.713], [8.355, 10.547, 10.136], [7.384, 5.286, 2.739], [6.994, 5.886, 8.513], [4.936, 3.748, 2.792], [3.919, 2.395, 6.941], [4.021, 0.091, 0.995], [5.809, 9.425, 10.895], [10.82, 7.018, 4.327], [10.744, 10.932, 7.641], [6.002, 3.198, 8.348], [2.93, 8.111, 7.022], [5.108, 0.41, 9.085], [3.118, 2.86, 4.233], [5.335, 10.55, 6.256], [0.819, 1.151, 4.566], [5.992, 0.265, 3.196], [0.838, 6.659, 10.702], [7.545, 0.242, 7.802], [9.894, 6.685, 1.609], [5.477, 8.777, 2.602], [0.155, 9.73, 5.354], [3.152, 8.505, 4.225], [4.302, 6.028, 3.881], [3.957, 2.73, 0.86], [6.072, 8.917, 8.341]], "Sn": [[6.711, 6.368, 6.562], [2.868, 4.622, 3.356], [1.903, 2.58, 0.397], [3.661, 6.929, 5.598], [4.188, 4.074, 8.06], [8.056, 2.402, 1.125], [5.096, 4.597, 0.877], [2.48, 1.676, 5.694]]}}, "structure_relaxed_by_dft": {"cubic_cell_side_angstrom": 10.961, "positions_angstrom": {"Ga": [[8.826, 8.938, 0.038], [7.537, 0.969, 4.241], [0.348, 6.211, 5.787], [4.71, 1.433, 10.512], [10.56, 0.455, 5.848], [6.376, 10.283, 1.522], [6.629, 10.326, 9.423]], "In": [[10.859, 0.075, 0.926], [7.719, 3.874, 9.219], [7.103, 7.287, 2.288], [3.515, 9.434, 10.837], [4.15, 1.537, 2.585], [7.233, 9.438, 6.563], [6.042, 7.248, 9.828], [9.31, 6.762, 8.358], [9.292, 0.938, 8.882], [4.919, 9.722, 4.364], [4.101, 9.492, 7.781], [1.068, 9.133, 7.334], [1.736, 0.879, 8.517], [0.522, 7.897, 1.313], [10.5, 5.09, 0.338], [10.831, 2.497, 2.965], [9.542, 8.754, 4.086], [0.287, 3.929, 8.23], [2.573, 6.106, 9.779], [9.106, 3.422, 5.9], [6.376, 3.906, 4.064], [3.923, 7.39, 2.351], [9.296, 5.545, 3.304], [1.66, 9.933, 3.869], [5.816, 1.422, 7.136]], "O": [[8.709, 2.337, 10.279], [3.263, 5.59, 1.482], [0.031, 9.527, 2.648], [6.382, 1.089, 0.588], [3.341, 0.221, 4.076], [1.058, 2.297, 7.021], [3.931, 7.715, 9.701], [1.384, 1.301, 1.788], [0.151, 7.335, 7.39], [2.476, 8.65, 1.521], [2.029, 5.573, 5.112], [6.521, 2.13, 5.346], [9.233, 2.811, 7.855], [1.055, 4.025, 10.238], [4.368, 4.969, 9.886], [2.448, 10.843, 6.692], [6.785, 3.868, 0.237], [10.241, 5.069, 6.768], [2.353, 9.879, 9.092], [5.524, 7.757, 5.697], [2.283, 4.914, 8.032], [3.109, 2.205, 9.451], [7.972, 9.187, 1.679], [8.129, 7.298, 4.054], [0.491, 1.27, 10.17], [9.591, 5.009, 9.421], [1.327, 3.92, 2.073], [7.928, 10.11, 4.707], [9.444, 1.098, 1.975], [9.551, 3.802, 1.633], [8.213, 7.61, 6.774], [8.205, 7.568, 10.002], [10.64, 9.258, 10.887], [7.566, 2.459, 3.087], [7.485, 4.765, 5.617], [5.68, 6.586, 0.86], [9.178, 1.438, 5.2], [10.277, 3.993, 4.296], [4.751, 5.413, 6.766], [8.329, 10.49, 10.14], [7.26, 5.229, 2.704], [7.006, 5.791, 8.463], [4.847, 3.657, 2.729], [3.93, 2.408, 6.749], [3.785, 0.303, 0.782], [5.776, 9.39, 10.908], [10.791, 6.963, 4.207], [10.699, 10.886, 7.672], [5.869, 3.007, 8.532], [2.868, 7.985, 7.014], [5.034, 0.313, 9.0], [2.954, 2.799, 4.075], [5.306, 10.441, 6.257], [0.802, 1.071, 4.522], [5.921, 0.292, 3.137], [0.852, 6.671, 10.644], [7.516, 0.22, 7.787], [9.773, 6.706, 1.564], [5.491, 8.718, 2.622], [0.094, 9.613, 5.389], [3.143, 8.386, 4.242], [4.317, 5.909, 3.913], [3.903, 2.814, 0.724], [6.095, 8.81, 8.324]], "Sn": [[6.653, 6.297, 6.534], [2.799, 4.607, 3.303], [1.89, 2.566, 0.287], [3.629, 6.782, 5.629], [4.052, 3.905, 8.132], [8.018, 2.43, 1.158], [5.056, 4.611, 0.864], [2.468, 1.636, 5.596]]}}, "run_times": ["melt and quench on the learned potential PET-MAD-S 1.6 (with VASP's single points, to correct its pressure), 6 runs (99 to 104 atoms): 3,493 to 6,232 s each on 16 vCPUs (AMD EPYC).", "r²SCAN+rVV10 relaxation in VASP, 6 runs (99 to 104 atoms): 1,000 to 7,327 s each on 16 vCPUs (AMD EPYC, Intel Xeon).", "r²SCAN response to a field in VASP, 4 runs (99 to 104 atoms): 1,379 to 4,604 s each on 16 vCPUs (AMD EPYC, Intel Xeon).", "r²SCAN+rVV10 force constants in VASP, 4 runs (99 to 104 atoms): 1,376 to 1,921 s each on 16 vCPUs (AMD EPYC, Intel Xeon).", "r²SCAN+rVV10 elastic constants in VASP, 6 runs (99 to 104 atoms): 2,443 to 3,785 s each on 16 vCPUs (AMD EPYC, Intel Xeon).", "HSE06 levels in VASP, 4 runs (99 to 104 atoms): 222 to 450 s each on 16 vCPUs (AMD EPYC, Intel Xeon).", "r²SCAN optical spectrum in VASP, 4 runs (99 to 104 atoms): 1,074 to 3,209 s each on 16 vCPUs (AMD EPYC, Intel Xeon)."]}